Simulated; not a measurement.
{"formula": "Ba8PtAu2", "space_group": "C2/m", "property": "surface energy and work function", "of": {"face": "(1 1 0)", "termination": "Ba, with Ba at 0.62 Å and Au at 0.92 Å beneath it as cut"}, "method": {"name": "r²SCAN on a slab", "program": "dft", "known_error": "In our r²SCAN tests, work functions were 0.2 eV too low on average and up to 0.7 (37 faces of 16 crystals), and five elements' mean surface energies within 21% of measurement; compounds' are untested."}, "notes": ["The surface stress is rough: in our test on one face of a metal, it went from 0.8 to 1.9 N/m with the mesh and the thickness.", "The cut breaks 6.0 Ba–Au (3.39 to 3.55 Å) and 1.5 Ba–Ba (3.98 Å) bonds per nm², for the two new faces together.", "The slab is bare and stoichiometric. A learned potential (PET-OMat) chose its cut and starting positions, from which r²SCAN relaxed it, with its middle held. A reconstruction may have been missed, and no other thickness was tried.", "The values leave out spin–orbit coupling."], "caution": "Some of these results are doubtful; see the notes after them.", "structure": {"cell": {"a": 13.994, "b": 10.21, "c": 7.926, "beta": 108.41}, "sites": [["Ba", "4i", 0.1355, 0, 0.7549], ["Ba", "4i", 0.4249, 0, 0.2409], ["Ba", "8j", 0.1435, 0.2045, 0.2501], ["Pt", "2a", 0, 0, 0], ["Au", "4i", 0.3111, 0, 0.5445]], "relaxed_in": "r²SCAN", "starting_structure": "a calculated one from the Alexandria database", "slab": {"atoms": 22, "thickness_A": 16.2, "surface_cell": {"a": 7.93, "b": 8.66, "gamma": 75.2}}}, "values": {"surface_energy_J_per_m2": 0.39, "work_function_eV": 2.25, "tensile_surface_stress_averaged_over_directions_N_per_m": -0.3, "outer_atoms_move_out_from_slab_middle_A": {"Ba": -0.2}}, "ground_state": {"method": "r²SCAN", "program": "dft", "energy_above_hull_meV_per_atom": 25, "magnetic_order": "none"}, "notes_on_the_results": {"notes": ["The atoms of so soft a crystal can stay where the learned potential left them, with forces under the limit, so the outer atoms' moves are unsure."]}, "run_times": {"this_property": ["The learned potential PET-OMat, first guess at the structure, which DFT may not use (11 atoms): 12 s on 4 vCPUs (Intel Xeon).", "The learned potential PET-OMat, screening and relaxations of candidate slabs, 4 runs (at most 112 atoms): from 52 s (1 face) to 6.8 min (14 faces) on 16 vCPUs (AMD EPYC), summing to 11 min.", "r²SCAN relaxation in a fixed cell, 4 runs (cell with vacuum): from 40 s (22 atoms, 25 k-points, 4 steps) to 7.2 min (44 atoms, 10 k-points, 8 steps) on 16 vCPUs, summing to 12 min.", "r²SCAN single point, 7 runs: from 34 s (11 atoms, 420 k-points) to 2.6 min (44 atoms, 21 k-points, cell with vacuum) on 16 vCPUs, summing to 8.6 min.", "Together these used 8.2 vCPU-hours.", "These runs were for 4 cuts of its faces together."]}}